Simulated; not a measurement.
{"series": "recombinative desorption, as the cover of the other sites changes (reaction: Cl* + H* → HCl(g); crystal: Ge; face: (001)-2×1; top layers: with its top layer of Si; at the two atoms of one dimer (Si–Cl and Si–H))", "what_changes": "the cover of the other sites", "about": "These values are gathered from the members' own records, and the series may have further members that aren't given here. A pair of members is compared in the methods that have both. The methods disagree on it if two put it in opposite orders, each by more than any stated margin, and it's otherwise too close to tell if one is within that margin. Signs are counted likewise. A percentage is null where the mean size is within the margin. Agreement between methods doesn't show that they're right.", "quantities": [{"quantity": "the largest rise on the whole way from the reactants to the products, any desorption included, in eV", "methods_and_checks": [{"for": ["H"], "about": "Plane-wave PAW DFT on slabs in the DFT code, with no zero-point terms. A learned potential proposed the structures, r²SCAN+rVV10 converged them, and any other method is a single point on those. This sort of step missed our check against measurements. Against 6 measured barriers to the desorption of H₂ from Si, Ge and diamond, and of HCl and HBr from Ge, with zero-point terms added and the lowest of our mechanisms for each, r²SCAN+rVV10 was off by 0.33 eV on average (15% of their mean size), and too high in 4. On the same structures the error was 0.34 eV (15%) in HSE06-D3(BJ), 0.43 eV (19%) in rev-vdW-DF2, 0.49 eV (21%) in RPBE. Of 8 differences over 0.3 eV between those cases, r²SCAN+rVV10 had the right sign in 8, and was off by 0.63 eV (39%) on average. Most of the references rest on desorption peaks with an assumed prefactor, and are uncertain by about 15%. The largest misses, on diamond, are each for one mechanism. RPBE has no dispersion term, so can put a state that dispersion binds, as it does a large adsorbed molecule, far too high. The methods' agreement is therefore also counted without it. A value “on a cluster” is a hybrid's on the slab, corrected to the named method on a cluster that is cut from it, and so isn't independent of that hybrid's."}, {"for": ["none"], "about": "Plane-wave PAW DFT on slabs in the DFT code, with no zero-point terms. A learned potential proposed the structures, r²SCAN+rVV10 converged them, and any other method is a single point on those. This sort of step missed our check against measurements. Against 6 measured barriers to the desorption of H₂ from Si, Ge and diamond, and of HCl and HBr from Ge, with zero-point terms added and the lowest of our mechanisms for each, r²SCAN+rVV10 was off by 0.33 eV on average (15% of their mean size), and too high in 4. On the same structures the error was 0.34 eV (15%) in HSE06-D3(BJ), 0.43 eV (19%) in rev-vdW-DF2, 0.49 eV (21%) in RPBE. Of 8 differences over 0.3 eV between those cases, r²SCAN+rVV10 had the right sign in 8, and was off by 0.63 eV (39%) on average. Most of the references rest on desorption peaks with an assumed prefactor, and are uncertain by about 15%. The largest misses, on diamond, are each for one mechanism. RPBE has no dispersion term, so can put a state that dispersion binds, as it does a large adsorbed molecule, far too high. The methods' agreement is therefore also counted without it."}], "members": [{"member": "H", "note": "No saddle was found.", "r²SCAN+rVV10": 3.01, "HSE06-D3(BJ)": 2.95, "rev-vdW-DF2": 2.7, "RPBE": 2.43, "ωB97M-V on a cluster": 3.1}, {"member": "none", "note": "No saddle was found.", "r²SCAN+rVV10": 2.95, "HSE06-D3(BJ)": 2.85, "rev-vdW-DF2": 2.62, "RPBE": 2.32}], "agreement": {"margin": 0.03, "all methods but RPBE and ωB97M-V on a cluster": {"on_each_member's_sign": {"agree": 2, "disagree": 0}, "on_each_pair's_order": {"agree": 1, "disagree": 0}}, "all methods": {"on_each_member's_sign": {"agree": 2, "disagree": 0}, "on_each_pair's_order": {"agree": 1, "disagree": 0}}, "HSE06-D3(BJ) against r²SCAN+rVV10": {"on_each_member's_sign": {"agree": 2, "disagree": 0}, "on_each_pair's_order": {"agree": 1, "disagree": 0}, "mean_difference": -0.08, "mean_absolute_difference_as_percent_of_the_mean_size": 2.7, "mean_absolute_difference_in_changes_between_members_as_percent_of_their_mean_size": 66.7}, "rev-vdW-DF2 against r²SCAN+rVV10": {"on_each_member's_sign": {"agree": 2, "disagree": 0}, "on_each_pair's_order": {"agree": 1, "disagree": 0}, "mean_difference": -0.32, "mean_absolute_difference_as_percent_of_the_mean_size": 10.7, "mean_absolute_difference_in_changes_between_members_as_percent_of_their_mean_size": 33.3}, "RPBE against r²SCAN+rVV10": {"on_each_member's_sign": {"agree": 2, "disagree": 0}, "on_each_pair's_order": {"agree": 1, "disagree": 0}, "mean_difference": -0.605, "mean_absolute_difference_as_percent_of_the_mean_size": 20.3, "mean_absolute_difference_in_changes_between_members_as_percent_of_their_mean_size": 83.3}}}, {"quantity": "the reaction energy, in eV", "methods_and_checks": [{"for": ["H"], "about": "Plane-wave PAW DFT on slabs in the DFT code, with no zero-point terms. A learned potential proposed the structures, r²SCAN+rVV10 converged them, and any other method is a single point on those. This sort of step missed our check against measurements. Against 6 measured barriers to the desorption of H₂ from Si, Ge and diamond, and of HCl and HBr from Ge, with zero-point terms added and the lowest of our mechanisms for each, r²SCAN+rVV10 was off by 0.33 eV on average (15% of their mean size), and too high in 4. On the same structures the error was 0.34 eV (15%) in HSE06-D3(BJ), 0.43 eV (19%) in rev-vdW-DF2, 0.49 eV (21%) in RPBE. Of 8 differences over 0.3 eV between those cases, r²SCAN+rVV10 had the right sign in 8, and was off by 0.63 eV (39%) on average. Most of the references rest on desorption peaks with an assumed prefactor, and are uncertain by about 15%. The largest misses, on diamond, are each for one mechanism. RPBE has no dispersion term, so can put a state that dispersion binds, as it does a large adsorbed molecule, far too high. The methods' agreement is therefore also counted without it. A value “on a cluster” is a hybrid's on the slab, corrected to the named method on a cluster that is cut from it, and so isn't independent of that hybrid's."}, {"for": ["none"], "about": "Plane-wave PAW DFT on slabs in the DFT code, with no zero-point terms. A learned potential proposed the structures, r²SCAN+rVV10 converged them, and any other method is a single point on those. This sort of step missed our check against measurements. Against 6 measured barriers to the desorption of H₂ from Si, Ge and diamond, and of HCl and HBr from Ge, with zero-point terms added and the lowest of our mechanisms for each, r²SCAN+rVV10 was off by 0.33 eV on average (15% of their mean size), and too high in 4. On the same structures the error was 0.34 eV (15%) in HSE06-D3(BJ), 0.43 eV (19%) in rev-vdW-DF2, 0.49 eV (21%) in RPBE. Of 8 differences over 0.3 eV between those cases, r²SCAN+rVV10 had the right sign in 8, and was off by 0.63 eV (39%) on average. Most of the references rest on desorption peaks with an assumed prefactor, and are uncertain by about 15%. The largest misses, on diamond, are each for one mechanism. RPBE has no dispersion term, so can put a state that dispersion binds, as it does a large adsorbed molecule, far too high. The methods' agreement is therefore also counted without it."}], "members": [{"member": "H", "r²SCAN+rVV10": 3.01, "HSE06-D3(BJ)": 2.95, "rev-vdW-DF2": 2.7, "RPBE": 2.43, "ωB97M-V on a cluster": 3.1}, {"member": "none", "r²SCAN+rVV10": 2.95, "HSE06-D3(BJ)": 2.85, "rev-vdW-DF2": 2.62, "RPBE": 2.32}], "agreement": {"margin": 0.03, "all methods but RPBE and ωB97M-V on a cluster": {"on_each_member's_sign": {"agree": 2, "disagree": 0}, "on_each_pair's_order": {"agree": 1, "disagree": 0}}, "all methods": {"on_each_member's_sign": {"agree": 2, "disagree": 0}, "on_each_pair's_order": {"agree": 1, "disagree": 0}}, "HSE06-D3(BJ) against r²SCAN+rVV10": {"on_each_member's_sign": {"agree": 2, "disagree": 0}, "on_each_pair's_order": {"agree": 1, "disagree": 0}, "mean_difference": -0.08, "mean_absolute_difference_as_percent_of_the_mean_size": 2.7, "mean_absolute_difference_in_changes_between_members_as_percent_of_their_mean_size": 66.7}, "rev-vdW-DF2 against r²SCAN+rVV10": {"on_each_member's_sign": {"agree": 2, "disagree": 0}, "on_each_pair's_order": {"agree": 1, "disagree": 0}, "mean_difference": -0.32, "mean_absolute_difference_as_percent_of_the_mean_size": 10.7, "mean_absolute_difference_in_changes_between_members_as_percent_of_their_mean_size": 33.3}, "RPBE against r²SCAN+rVV10": {"on_each_member's_sign": {"agree": 2, "disagree": 0}, "on_each_pair's_order": {"agree": 1, "disagree": 0}, "mean_difference": -0.605, "mean_absolute_difference_as_percent_of_the_mean_size": 20.3, "mean_absolute_difference_in_changes_between_members_as_percent_of_their_mean_size": 83.3}}}]}